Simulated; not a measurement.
{"formula": "Pt3Ag7", "space_group": "Amm2", "property": "plasma frequency and Fermi velocity", "method": {"name": "r²SCAN", "program": "The DFT code and BoltzTraP2 26.3.1", "known_error": "In our tests on 28 metals, its plasma frequencies missed the measured ones by 13% in the median and were mostly too high, most of all in the magnets Fe and FeSn, at 1.7 and 2.6 times the measured."}, "notes": ["BoltzTraP2 interpolated the bands from 4005 irreducible k-points. The sums over the Fermi surface are at 300 K, without spin–orbit coupling. The plasma frequency is Drude's, unscreened. All electrons are taken to have one mean free path λ, which isn't calculated. Correlations that make electrons heavier are left out."], "values": {"plasma_frequency_eV": 5.01, "rms_fermi_velocity_1e5_m_per_s": 7.68, "resistivity_times_mean_free_path_1e-16_ohm_m2": 15.9, "lowest_plasma_frequency_eV": 4.61, "highest_plasma_frequency_eV": 5.53, "resistivity_times_mean_free_path_along_best_axis_1e-16_ohm_m2": 13.1, "resistivity_times_mean_free_path_along_worst_axis_1e-16_ohm_m2": 20.1}, "structure": {"cell": {"a": 4.087, "b": 4.084, "c": 19.827}, "sites": [["Pt", "2a", 0, 0, 0], ["Pt", "2a", 0, 0, 0.4026], ["Pt", "2b", 0.5, 0, 0.0979], ["Ag", "2a", 0, 0, 0.1988], ["Ag", "2a", 0, 0, 0.5988], ["Ag", "2a", 0, 0, 0.8021], ["Ag", "2b", 0.5, 0, 0.3018], ["Ag", "2b", 0.5, 0, 0.5004], ["Ag", "2b", 0.5, 0, 0.698], ["Ag", "2b", 0.5, 0, 0.9015]], "relaxed_in": "r²SCAN", "starting_structure": "a calculated one from the Alexandria database"}, "ground_state": {"method": "r²SCAN", "program": "dft", "energy_above_hull_meV_per_atom": 53, "magnetic_order": "none"}, "notes_on_the_results": {"notes": ["The plasma frequency is 5.53 eV along b, 4.85 along c and 4.61 along a, with a root mean square of 5.01. On their own k-mesh, these sums have 0.27 states per eV and atom at the Fermi level.", "The resistivity times λ is 13.1 × 10⁻¹⁶ Ω m² along b, 16.0 along c and 20.1 along a, with a harmonic mean of 15.9.", "The remaining notes are on the crystal's structure and ground state.", "Another structure of this formula, one from Alexandria in space group C2/m, lies 9 meV per atom below the crystal."]}, "run_times": {"this_property": ["r²SCAN single point with band energies, 14 runs (10 atoms, 320 k-points): from 8 s (bands at 96 k-points) to 61 s (bands at 801 k-points) on 16 vCPUs, summing to 8.0 min.", "BoltzTraP2, band interpolation and Boltzmann transport, 4 runs (10 atoms, 7 bands): from 11 s (96 irreducible k-points) to 20 s (1,488 irreducible k-points) on 4 vCPUs (AMD EPYC), summing to 59 s.", "BoltzTraP2, band interpolation and Boltzmann transport (10 atoms, 7 bands, 4,005 irreducible k-points): 68 s on 32 vCPUs (AMD EPYC).", "Together these used 2.8 vCPU-hours."]}}